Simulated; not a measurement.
{"formula": "InGaF6", "space_group": "P-31c", "property": "band gap", "method": {"name": "HSE06, without phonons or spin–orbit coupling, but for the values that name the coupling", "program": "dft"}, "notes": ["HSE06's band edges were sought on its k-mesh, at points where the ground state's bands lie at or near their edges, and where its own levels pointed to a narrower gap. So a place that symmetry doesn't fix is usually taken from those bands, and is only rough.", "Coordinates of k are in the reciprocal axes of the conventional cell."], "caution": "The crystal's structure or ground state is in some doubt; see the notes after the results.", "values": {"band_gap_eV": 6.89, "gap_type": "indirect", "valence_top_at": "near k = (0.67, −0.33, 0.11)", "conduction_bottom_at": "Γ", "least_direct_gap_eV": 7.0, "least_direct_gap_at": "Γ", "band_gap_with_spin_orbit_eV": 6.89}, "structure": {"cell": {"a": 4.991, "c": 9.335}, "sites": [["In", "2c", "1/3", "2/3", 0.25], ["Ga", "2b", 0, 0, 0], ["F", "12i", 0.0145, 0.3153, 0.1179]], "relaxed_in": "r²SCAN", "starting_structure": "a calculated one from the Alexandria database"}, "ground_state": {"method": "r²SCAN", "program": "dft", "energy_above_hull_meV_per_atom": 7, "band_gap_eV": 5.44, "magnetic_order": "none"}, "notes_on_the_results": {"notes": ["Spin–orbit coupling doesn't change the gap in r²SCAN on this structure, and so is taken not to change HSE06's.", "The remaining notes are on the crystal's structure and ground state.", "The crystal lies 7 meV per atom above another structure of this formula, one from Alexandria in space group R-3."], "on_the_method": {"known_error": "In our tests on 19 halides to which it gave over 6 eV, HSE06 was 2 eV narrower than the measured gap on average."}}, "run_times": {"this_property": ["HSE06 single point with band energies (16 atoms, 32 k-points, bands at 1 k-point): 8 s on 16 vCPUs (AMD EPYC).", "r²SCAN+SOC single point with band energies (16 atoms, 48 k-points, with a search for the band edges over many further k-points): 11 s on 16 vCPUs (AMD EPYC).", "Together these used 5.1 vCPU-minutes.", "Of these, the runs added for a study of the band edges with spin–orbit coupling (methods run: r²SCAN+SOC) used 2.9 vCPU-minutes.", "A calculation may also rest on runs that weren't added for it."]}}